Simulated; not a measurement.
{"formula": "Be2TeSe", "space_group": "P-4m2", "property": "Seebeck coefficient against doping and temperature", "of": {"carriers": "electrons"}, "method": {"name": "Boltzmann equation at a constant relaxation time, on r²SCAN's bands with spin–orbit coupling", "program": "The DFT code and BoltzTraP2 26.3.1", "known_error": "In our only tests with gaps over 1 eV in r²SCAN, on three oxides and TiCoSb, whose gaps reach 2.2 eV, it fell short of all 14 measured coefficients, typically by a third."}, "notes": ["BoltzTraP2 interpolated the bands from 193 k-points that symmetry leaves distinct, and misses further points near the edges by about 1 meV.", "Each mass is that of one parabolic band with as many electrons and the same conductivity or Seebeck coefficient.", "The values without an axis are for grains of all orientations side by side.", "While one sign of carrier conducts, the coefficient depends on how the relaxation time changes with energy, and not on its length. The second set of values has scattering in proportion to the density of states, which in doped crystals missed measurements by more, nearly always falling short, and sometimes had the wrong sign.", "Doping only moves the Fermi level in the static crystal's bands, which is crude at 10²¹ per cm³. Phonon drag and polarons are left out, and whether the crystal can be so doped or so heated isn't calculated.", "The remaining notes are on the crystal's structure and ground state.", "The gap in r²SCAN is typically 20 to 30% too narrow, by our tests.", "With spin–orbit coupling a gap in r²SCAN is usually too narrow, so it needn't be nearer the real one than the gap without."], "caution": "Some of these results are doubtful; see the notes after them.", "values": {"net_doping_per_cm3": [1e+18, 1e+19, 1e+20, 1e+21], "seebeck_coefficient_microvolt_per_K": {"300 K": [-363, -178, -67, null], "600 K": [-470, -278, -130, null], "900 K": [-546, -352, -185, null]}, "seebeck_coefficient_with_scattering_by_density_of_states_microvolt_per_K": {"300 K": [-310, -132, -19, null], "600 K": [-398, -206, -55, null], "900 K": [-455, -261, -93, null]}, "seebeck_coefficient_by_axis_microvolt_per_K": {"a": {"300 K": [-364, -178, -63, null], "600 K": [-466, -274, -123, null], "900 K": [-539, -344, -176, null]}, "c": {"300 K": [-362, -177, -83, null], "600 K": [-484, -294, -155, null], "900 K": [-574, -380, -213, null]}}, "conductivity_over_relaxation_time_1e18_per_ohm_m_s": {"300 K": [0.081, 0.79, 7.3, null], "600 K": [0.076, 0.76, 7.1, null], "900 K": [0.072, 0.72, 6.9, null]}, "conductivity_over_relaxation_time_by_axis_1e18_per_ohm_m_s": {"a": {"300 K": [0.098, 0.97, 8.7, null], "600 K": [0.093, 0.92, 8.3, null], "900 K": [0.085, 0.85, 7.8, null]}, "c": {"300 K": [0.045, 0.44, 4.4, null], "600 K": [0.044, 0.44, 4.7, null], "900 K": [0.046, 0.47, 4.9, null]}}, "fermi_level_above_the_conduction_band_bottom_eV": {"300 K": [-0.04, 0.03, 0.19, null], "600 K": [-0.15, -0.02, 0.17, null], "900 K": [-0.28, -0.09, 0.13, null]}, "conductivity_mass_in_electron_masses": {"300 K": [0.35, 0.36, 0.39, null], "600 K": [0.37, 0.37, 0.4, null], "900 K": [0.39, 0.39, 0.41, null]}, "seebeck_mass_in_electron_masses": {"300 K": [0.36, 0.37, 0.49, null], "600 K": [0.42, 0.43, 0.54, null], "900 K": [0.5, 0.51, 0.6, null]}, "highest_power_factor_over_relaxation_time_1e10_W_per_m_K2_s": {"300 K": 4.9, "600 K": 18, "900 K": 38}, "doping_at_that_power_factor_per_cm3": {"300 K": 6e+20, "600 K": 8e+20, "900 K": 9e+20}, "seebeck_coefficient_at_that_power_factor_microvolt_per_K": {"300 K": -36, "600 K": -61, "900 K": -86}, "with_a_coefficient_of_at_least_100_microvolt_per_K": {"highest_power_factor_over_relaxation_time_1e10_W_per_m_K2_s": {"300 K": 2.7, "600 K": 15, "900 K": 37}, "doping_at_that_power_factor_per_cm3": {"300 K": 4e+19, "600 K": 2e+20, "900 K": 6e+20}, "seebeck_coefficient_at_that_power_factor_microvolt_per_K": {"300 K": -100, "600 K": -100, "900 K": -100}}, "gap_of_these_bands_eV": 2.04}, "structure": {"cell": {"a": 3.834, "c": 5.407}, "sites": [["Be", "2g", 0, 0.5, 0.2705], ["Te", "1a", 0, 0, 0], ["Se", "1c", 0.5, 0.5, 0.5]], "relaxed_in": "r²SCAN", "starting_structure": "a calculated one from the Open Quantum Materials Database"}, "ground_state": {"method": "r²SCAN", "program": "dft", "energy_above_hull_meV_per_atom": 42, "magnetic_order": "none"}, "notes_on_the_results": {"notes": ["The bands have a gap of 2.04 eV, against a gap of 2.29 eV without spin–orbit coupling.", "Within 0.3 eV of their bottom, the conduction bands have minima at Γ (one valley) and at M (one valley, 0.17 eV higher). Valleys with a barrier of under 15 meV between them count as one.", "A null Seebeck coefficient at one doping is where the Fermi level would lie over 0.5 eV beyond the gap, which wasn't calculated.", "The highest power factor is sought among the dopings of 10¹⁷ to 10²¹ per cm³ that give the coefficient the carriers' own sign, and leave the Fermi level within 0.5 eV of the gap. At 600 and 900 K it is still rising at one of those limits. At 300, 600 and 900 K its coefficient is under 100 μV/K in size, so the carriers' own conduction of heat would leave a poor thermoelectric."]}, "run_times": {"this_property": ["r²SCAN+SOC single point with band energies, 3 runs (4 atoms, 108 k-points): from 9 s (bands at 58 k-points) to 15 s (bands at 103 k-points) on 4 vCPUs (AMD EPYC), summing to 39 s.", "BoltzTraP2, band interpolation and Boltzmann transport (4 atoms, 10 bands, 193 irreducible k-points): 9 s on 4 vCPUs (AMD EPYC).", "BoltzTraP2, band interpolation and search for valleys (4 atoms, 10 bands, 193 irreducible k-points): 5 s on 4 vCPUs (AMD EPYC).", "Together these used 3.5 vCPU-minutes."]}}